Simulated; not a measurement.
{"formula": "La2AuAlSe5", "space_group": "Cmc2_1", "property": "band gap", "method": {"name": "HSE06, without phonons or spin–orbit coupling, but for the values that name the coupling", "program": "dft", "known_error": "In our tests on 150 semiconductors to which it gave 1 to 4 eV, HSE06 missed the measured gap by 0.3 eV on average, and was up to about 1 eV too narrow in ionic ones."}, "notes": ["HSE06's band edges were sought on its k-mesh, at points where the ground state's bands lie at or near their edges, and where its own levels pointed to a narrower gap. So a place that symmetry doesn't fix is usually taken from those bands, and is only rough.", "The change that spin–orbit coupling makes to the gap is from HSE06 made self-consistent with it.", "Coordinates of k are in the reciprocal axes of the conventional cell."], "values": {"band_gap_eV": 1.78, "gap_type": "indirect", "valence_top_at": "near k = (0.11, 0, 0.01)", "conduction_bottom_at": "Γ", "least_direct_gap_eV": 1.84, "least_direct_gap_at": "Γ", "band_gap_with_spin_orbit_eV": 1.75, "gap_type_with_spin_orbit": "indirect, but nearly direct", "least_direct_gap_with_spin_orbit_eV": 1.76}, "structure": {"cell": {"a": 4.195, "b": 18.317, "c": 11.651}, "sites": [["La", "4a", 0, 0.1166, 0], ["La", "4a", 0, 0.1137, 0.3838], ["Au", "4a", 0, 0.2492, 0.5919], ["Al", "4a", 0, 0.4095, 0.2142], ["Se", "4a", 0, 0.0371, 0.6354], ["Se", "4a", 0, 0.307, 0.3454], ["Se", "4a", 0, 0.3215, 0.0412], ["Se", "4a", 0, 0.3683, 0.6924], ["Se", "4a", 0, 0.4897, 0.3945]], "relaxed_in": "r²SCAN+rVV10", "starting_structure": "a calculated one from the Alexandria database"}, "ground_state": {"method": "r²SCAN+rVV10", "program": "dft", "energy_above_hull_meV_per_atom": 80, "band_gap_eV": 1.41, "band_gap_with_spin_orbit_eV": 1.37, "magnetic_order": "none"}, "notes_on_the_results": {"notes": ["At their nearest, the two edges' k-points lie 0.16 Å⁻¹ apart."]}, "run_times": {"this_property": ["HSE06 single point with band energies (18 atoms, 60 k-points, bands at 3 k-points): 74 s on 32 vCPUs (AMD EPYC).", "HSE06 single point with band energies (18 atoms, 10 k-points, bands at 1 k-point): 29 s on 16 vCPUs (AMD EPYC).", "HSE06+SOC single point with band energies (18 atoms, 10 k-points, bands at 1 k-point): 93 s on 32 vCPUs (AMD EPYC).", "Together these used 97 vCPU-minutes."]}}